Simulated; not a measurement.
{"series": "A surface atom takes a neighbour's end group (the surface: Si(100)-(2×1), with one F on each dimer atom; the site: 1; the atom's end groups: F₃; the atom's bonds to the solid: 1; the earlier steps: 2 × F₂; the group that moves: F)", "what_changes": "the reacting element", "about": "These values are gathered from the members' own records, and the series may have further members that aren't given here. A pair of members is compared in the methods that have both. The methods disagree on it if two put it in opposite orders, each by more than any stated margin, and it's otherwise too close to tell if one is within that margin. Signs are counted likewise. A percentage is null where the mean size is within the margin. Agreement between methods doesn't show that they're right.", "quantities": [{"quantity": "the barrier from the lowest earlier minimum on the surface to the saddle, in eV", "methods_and_checks": ["Plane-wave PAW DFT on slabs in the DFT code, with no zero-point terms. A learned potential proposed the structures, r²SCAN+rVV10 converged them, and any other method is a single point on those. Against seven measured activation energies of eliminations from silanes, halodisilanes and germanes in the gas, r²SCAN+rVV10 with zero-point terms was off by 0.18 eV on average (8%), and missed our mark on the changes between like reactions (0.28 eV off, or about 100% of their mean size). On those molecules ωB97M-V (7%) and CCSD(T) (5%) met our marks. Taking SiF₂, SiCl₂, GeCl₂ or GeBr₂ out of a whole dimer on a perfect (100) terrace needed about twice the energy that their measured desorption temperatures imply (2.1 eV or 93% more, for an assumed prefactor of 10¹⁴ per second), which missed our mark, so a real face probably loses them by another route. RPBE has no dispersion term, so can put a state that dispersion binds, as it does a large adsorbed molecule, far too high. The methods' agreement is therefore also counted without it. A value “on a cluster” is a hybrid's on the slab, corrected to the named method on a cluster that is cut from it, and so isn't independent of that hybrid's."], "members": [{"member": "Ge", "note": "Earlier steps left its group in a pit, and the value includes the relief of any strain there.", "r²SCAN+rVV10": 2.48, "HSE06-D3(BJ)": 2.42, "rev-vdW-DF2": 2.24, "RPBE": 1.94, "ωB97M-V on a cluster": 2.75}, {"member": "Si", "note": "Earlier steps left its group in a pit, and the value includes the relief of any strain there.", "r²SCAN+rVV10": 1.5, "HSE06-D3(BJ)": 1.47, "rev-vdW-DF2": 1.33, "RPBE": 1.17, "ωB97M-V on a cluster": 1.55}], "agreement": {"margin": 0.03, "all methods but RPBE and ωB97M-V on a cluster": {"on_each_member's_sign": {"agree": 2, "disagree": 0}, "on_each_pair's_order": {"agree": 1, "disagree": 0}}, "all methods": {"on_each_member's_sign": {"agree": 2, "disagree": 0}, "on_each_pair's_order": {"agree": 1, "disagree": 0}}, "HSE06-D3(BJ) against r²SCAN+rVV10": {"on_each_member's_sign": {"agree": 2, "disagree": 0}, "on_each_pair's_order": {"agree": 1, "disagree": 0}, "mean_difference": -0.045, "mean_absolute_difference_as_percent_of_the_mean_size": 2.3, "mean_absolute_difference_in_changes_between_members_as_percent_of_their_mean_size": 3.1}, "rev-vdW-DF2 against r²SCAN+rVV10": {"on_each_member's_sign": {"agree": 2, "disagree": 0}, "on_each_pair's_order": {"agree": 1, "disagree": 0}, "mean_difference": -0.205, "mean_absolute_difference_as_percent_of_the_mean_size": 10.3, "mean_absolute_difference_in_changes_between_members_as_percent_of_their_mean_size": 7.1}, "RPBE against r²SCAN+rVV10": {"on_each_member's_sign": {"agree": 2, "disagree": 0}, "on_each_pair's_order": {"agree": 1, "disagree": 0}, "mean_difference": -0.435, "mean_absolute_difference_as_percent_of_the_mean_size": 21.9, "mean_absolute_difference_in_changes_between_members_as_percent_of_their_mean_size": 21.4}, "ωB97M-V on a cluster against r²SCAN+rVV10": {"on_each_member's_sign": {"agree": 2, "disagree": 0}, "on_each_pair's_order": {"agree": 1, "disagree": 0}, "mean_difference": 0.16, "mean_absolute_difference_as_percent_of_the_mean_size": 8.0, "mean_absolute_difference_in_changes_between_members_as_percent_of_their_mean_size": 22.4}}}, {"quantity": "the largest rise on the whole way from the reactants to the products, any desorption included, in eV", "methods_and_checks": ["Plane-wave PAW DFT on slabs in the DFT code, with no zero-point terms. A learned potential proposed the structures, r²SCAN+rVV10 converged them, and any other method is a single point on those. Against seven measured activation energies of eliminations from silanes, halodisilanes and germanes in the gas, r²SCAN+rVV10 with zero-point terms was off by 0.18 eV on average (8%), and missed our mark on the changes between like reactions (0.28 eV off, or about 100% of their mean size). On those molecules ωB97M-V (7%) and CCSD(T) (5%) met our marks. Taking SiF₂, SiCl₂, GeCl₂ or GeBr₂ out of a whole dimer on a perfect (100) terrace needed about twice the energy that their measured desorption temperatures imply (2.1 eV or 93% more, for an assumed prefactor of 10¹⁴ per second), which missed our mark, so a real face probably loses them by another route. RPBE has no dispersion term, so can put a state that dispersion binds, as it does a large adsorbed molecule, far too high. The methods' agreement is therefore also counted without it. A value “on a cluster” is a hybrid's on the slab, corrected to the named method on a cluster that is cut from it, and so isn't independent of that hybrid's."], "members": [{"member": "Ge", "note": "Earlier steps left its group in a pit, and the value includes the relief of any strain there.", "r²SCAN+rVV10": 2.53, "HSE06-D3(BJ)": 2.42, "rev-vdW-DF2": 2.24, "RPBE": 1.94, "ωB97M-V on a cluster": 2.75}, {"member": "Si", "note": "Earlier steps left its group in a pit, and the value includes the relief of any strain there.", "r²SCAN+rVV10": 1.5, "HSE06-D3(BJ)": 1.47, "rev-vdW-DF2": 1.33, "RPBE": 1.17, "ωB97M-V on a cluster": 1.55}], "agreement": {"margin": 0.03, "all methods but RPBE and ωB97M-V on a cluster": {"on_each_member's_sign": {"agree": 2, "disagree": 0}, "on_each_pair's_order": {"agree": 1, "disagree": 0}}, "all methods": {"on_each_member's_sign": {"agree": 2, "disagree": 0}, "on_each_pair's_order": {"agree": 1, "disagree": 0}}, "HSE06-D3(BJ) against r²SCAN+rVV10": {"on_each_member's_sign": {"agree": 2, "disagree": 0}, "on_each_pair's_order": {"agree": 1, "disagree": 0}, "mean_difference": -0.07, "mean_absolute_difference_as_percent_of_the_mean_size": 3.5, "mean_absolute_difference_in_changes_between_members_as_percent_of_their_mean_size": 7.8}, "rev-vdW-DF2 against r²SCAN+rVV10": {"on_each_member's_sign": {"agree": 2, "disagree": 0}, "on_each_pair's_order": {"agree": 1, "disagree": 0}, "mean_difference": -0.23, "mean_absolute_difference_as_percent_of_the_mean_size": 11.4, "mean_absolute_difference_in_changes_between_members_as_percent_of_their_mean_size": 11.7}, "RPBE against r²SCAN+rVV10": {"on_each_member's_sign": {"agree": 2, "disagree": 0}, "on_each_pair's_order": {"agree": 1, "disagree": 0}, "mean_difference": -0.46, "mean_absolute_difference_as_percent_of_the_mean_size": 22.8, "mean_absolute_difference_in_changes_between_members_as_percent_of_their_mean_size": 25.2}, "ωB97M-V on a cluster against r²SCAN+rVV10": {"on_each_member's_sign": {"agree": 2, "disagree": 0}, "on_each_pair's_order": {"agree": 1, "disagree": 0}, "mean_difference": 0.135, "mean_absolute_difference_as_percent_of_the_mean_size": 6.7, "mean_absolute_difference_in_changes_between_members_as_percent_of_their_mean_size": 16.5}}}, {"quantity": "the reaction energy, in eV", "methods_and_checks": ["Plane-wave PAW DFT on slabs in the DFT code, with no zero-point terms. A learned potential proposed the structures, r²SCAN+rVV10 converged them, and any other method is a single point on those. Against seven measured activation energies of eliminations from silanes, halodisilanes and germanes in the gas, r²SCAN+rVV10 with zero-point terms was off by 0.18 eV on average (8%), and missed our mark on the changes between like reactions (0.28 eV off, or about 100% of their mean size). On those molecules ωB97M-V (7%) and CCSD(T) (5%) met our marks. Taking SiF₂, SiCl₂, GeCl₂ or GeBr₂ out of a whole dimer on a perfect (100) terrace needed about twice the energy that their measured desorption temperatures imply (2.1 eV or 93% more, for an assumed prefactor of 10¹⁴ per second), which missed our mark, so a real face probably loses them by another route. RPBE has no dispersion term, so can put a state that dispersion binds, as it does a large adsorbed molecule, far too high. The methods' agreement is therefore also counted without it. A value “on a cluster” is a hybrid's on the slab, corrected to the named method on a cluster that is cut from it, and so isn't independent of that hybrid's."], "members": [{"member": "Ge", "note": "Earlier steps left its group in a pit, and the value includes the relief of any strain there.", "r²SCAN+rVV10": 2.53, "HSE06-D3(BJ)": 2.31, "rev-vdW-DF2": 2.16, "RPBE": 0.96, "ωB97M-V on a cluster": 2.64}, {"member": "Si", "note": "Earlier steps left its group in a pit, and the value includes the relief of any strain there.", "r²SCAN+rVV10": 0.92, "HSE06-D3(BJ)": 0.8, "rev-vdW-DF2": 0.6, "RPBE": -0.42, "ωB97M-V on a cluster": 1.03}], "agreement": {"margin": 0.03, "all methods but RPBE and ωB97M-V on a cluster": {"on_each_member's_sign": {"agree": 2, "disagree": 0}, "on_each_pair's_order": {"agree": 1, "disagree": 0}}, "all methods": {"on_each_member's_sign": {"agree": 1, "disagree": 1}, "on_each_pair's_order": {"agree": 1, "disagree": 0}}, "HSE06-D3(BJ) against r²SCAN+rVV10": {"on_each_member's_sign": {"agree": 2, "disagree": 0}, "on_each_pair's_order": {"agree": 1, "disagree": 0}, "mean_difference": -0.17, "mean_absolute_difference_as_percent_of_the_mean_size": 9.9, "mean_absolute_difference_in_changes_between_members_as_percent_of_their_mean_size": 6.2}, "rev-vdW-DF2 against r²SCAN+rVV10": {"on_each_member's_sign": {"agree": 2, "disagree": 0}, "on_each_pair's_order": {"agree": 1, "disagree": 0}, "mean_difference": -0.345, "mean_absolute_difference_as_percent_of_the_mean_size": 20.0, "mean_absolute_difference_in_changes_between_members_as_percent_of_their_mean_size": 3.1}, "RPBE against r²SCAN+rVV10": {"on_each_member's_sign": {"agree": 1, "disagree": 1}, "on_each_pair's_order": {"agree": 1, "disagree": 0}, "mean_difference": -1.46, "mean_absolute_difference_as_percent_of_the_mean_size": 84.3, "mean_absolute_difference_in_changes_between_members_as_percent_of_their_mean_size": 14.3}, "ωB97M-V on a cluster against r²SCAN+rVV10": {"on_each_member's_sign": {"agree": 2, "disagree": 0}, "on_each_pair's_order": {"agree": 1, "disagree": 0}, "mean_difference": 0.11, "mean_absolute_difference_as_percent_of_the_mean_size": 6.4, "mean_absolute_difference_in_changes_between_members_as_percent_of_their_mean_size": 0.0}}}]}